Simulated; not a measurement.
{"material": "Pm-3m ScPt₃(100) on P4/mmm PdHg(111)", "family": "joints between two conductors", "design": {"substrate": "PdHg", "film": "ScPt3", "fit": 1}, "method": "One abrupt interface between two stoichiometric slabs in vacuum, at 0 K, with the film strained to the substrate. Indices are on the axes of each space group's standard setting. Each crystal was relaxed beforehand in r²SCAN+rVV10 in VASP. The learned potential PET-MAD ranked its faces and endings, and with D3 chose the arrangement, and but for magnetic metals and some other magnets set the film's thinning and inner displacements and each slab's far face, which DFT holds as they are. r²SCAN+rVV10 in our DFT code (PAW, 480 eV, dipole correction) relaxed up to 6 Å on each side of the interface, and the same atoms of each slab alone, for up to three pairs of endings. The values are those of the pair with the highest work of separation less the cost of its two cuts, which is the potential's less what the bare slabs gain in DFT.", "check_against_measurements": {"summary": "The works were compared with published values for 30 pairs. The 6 pairs of solid elements, whose values rest on estimated surface energies, were 0.27 J/m² off (root mean square), but the 24 of a metal on a carbide, nitride or boride, mostly measured as liquid drops and then raised by 28% (the median by which the solid metals' calculated surface energies exceed their liquids' measured surface tensions), were 1.3 J/m² too high on average, and their differences hardly beat predicting none (1.15 against 1.26 J/m²). The work functions of 41 faces, nearly all of elements, were 0.31 eV off, and 0.11 eV too low on average. Works between other compounds, and the distance, are unchecked. About a fifth of the library was added after this comparison: most of its magnets, ordered alloys and semimetals, every crystal of over 24 atoms, and those with Pr, Nd or a noble gas.", "properties": {"work of separation": {"bar": "missed, with an error in a change of 1.18 J/m², against a bar of 0.45 and 1.44 for predicting no change", "least_change_taken_as_resolved": "1.45 J/m²"}, "contact potential": {"bar": "missed, with an error in a change of 0.41 eV, against a bar of 0.30 and 0.82 for predicting no change", "least_change_taken_as_resolved": "0.45 eV"}}}, "warnings": ["Nothing tests how far the two crystals would react in time, or whether this interface could be grown. Other faces, endings or oxygen contents can give very different values."], "substrate": {"formula": "PdHg", "space_group": "P4/mmm", "lattice_lengths_A": [3.03, 3.03, 3.791], "face": "(111)", "cells_in_the_ending": 1, "outer_planes_before_relaxing": "Pd, Hg at 0.9 Å, Pd at 1.9 Å, Hg at 2.8 Å", "on_the_relaxed_bare_face": "each element's outermost atom lies at a depth of 0.0 Å for Pd and 0.4 Å for Hg", "bare_work_function_eV": 4.57}, "film": {"formula": "ScPt3", "space_group": "Pm-3m", "lattice_lengths_A": [3.973, 3.973, 3.973], "face": "(100)", "cells_in_the_ending": 1, "outer_planes_before_relaxing": "ScPt, Pt₂ at 2.0 Å", "on_the_relaxed_bare_face": "each element's outermost atom lies at a depth of 0.0 Å for Sc and 0.1 Å for Pt", "note": "The lattice lengths are the unstrained crystal's, and the bare levels the strained film's.", "bare_work_function_eV": 4.62}, "fit": "5 cells of ScPt₃(100) on 4 of PdHg(111), with [02-1] along [1-10], in 74.6 Å² and 116 atoms; the film is strained by −2.0% and −3.5% in the plane and +3.0% along its normal", "values": {"work_of_separation_J_per_m2": 3.02, "shortest_distance_across_A": 2.55, "contact_potential_eV": 0.05}, "standard_errors": {"work_of_separation_J_per_m2": 0.13, "contact_potential_eV": 0.31, "shortest_distance_across_A": 0.02}, "definitions": {"work_of_separation_J_per_m2": "The energy to part the interface into two relaxed slabs, with the film still strained.", "shortest_distance_across_A": "The shortest distance between an atom of the substrate and one of the film.", "contact_potential_eV": "The film's work function less the substrate's, on the bare faces that join.", "standard_errors": "Rough allowances for tied endings, a field in a slab, charge in r²SCAN's bands or a semimetal's gap on the k-mesh. They aren't statistical, and leave out the method's own error."}, "search": ["the learned potential PET-MAD, with D3's dispersion, relaxed 32 placings of 4 pairs of endings, and has a work of separation of 3.09 J/m² for this one", "PdHg ends, before relaxing and in one cell of its face, in Pd, Hg at 0.9 Å, Pd at 1.9 Å, Hg at 2.8 Å", "ScPt₃ ends, before relaxing and in one cell of its face, in ScPt, Pt₂ at 2.0 Å", "PdHg's (111) is (201) on the fcc-like axes that are often used for it"], "other_endings": ["in the same DFT with ScPt₃ ending in Pt₂, ScPt at 2.0 Å, which ranks 0.25 J/m² behind: contact potential +0.67 eV and work of separation 2.76 J/m², with a bare work function of 5.24 eV for ScPt₃ and Pt–Pd nearest across (its joined cell's furthest atom, of Pd, moved 1.32 Å; less sure, for a rearranged joined cell)", "in the same DFT with PdHg ending in Hg, Pd at 0.9 Å, Hg at 1.9 Å, Pd at 2.8 Å and ScPt₃ ending in Pt₂, ScPt at 2.0 Å, which ranks 0.55 J/m² behind: contact potential +0.90 eV and work of separation 2.45 J/m², with a bare work function of 4.35 eV for PdHg, a bare work function of 5.24 eV for ScPt₃ and Pt–Hg nearest across (its joined cell's furthest atom, of Pd, moved 2.37 Å; less sure, for a rearranged joined cell)", "another pair of endings ties with the first, in this ranking or in the potential's alone, so its values could have come first"], "bonding": "shortest distance across 2.55 Å (Sc–Pd, the film's atom first); contacts within 1.17 times their covalent radii and 0.7 Å of both atoms' shortest: Sc–Pd 10.7 per nm² at 2.55–3.09 Å, Pt–Pd 10.7 per nm² at 2.66–2.99 Å, Pt–Hg 6.7 per nm² at 2.77–3.05 Å, Sc–Hg 8.0 per nm² at 2.96–3.20 Å", "structure": {"cell_A": [[-8.57, 0.0, 0.0], [0.0, -8.709, 0.0], [0.0, 0.0, 38.4]], "symbols": "Hg Pd Hg Pd Hg Pd Hg Pd Hg Pd Hg Pd Hg Pd Hg Pd Hg Pd Hg Pd Hg Pd Hg Pd Hg Pd Hg Pd Hg Pd Hg Pd Hg Pd Hg Pd Hg Pd Hg Pd Hg Pd Hg Pd Hg Pd Hg Pd Hg Pd Hg Pd Hg Pd Hg Pd Pt Pt Sc Pt Pt Pt Sc Pt Pt Pt Sc Pt Pt Pt Sc Pt Pt Pt Sc Pt Pt Pt Sc Pt Pt Pt Sc Pt Pt Pt Sc Pt Pt Pt Sc Pt Pt Pt Sc Pt Pt Pt Sc Pt Pt Pt Sc Pt Pt Pt Sc Pt Pt Pt Sc Pt Pt Pt Sc Pt", "substrate_atoms": 56, "positions_from_the_learned_potential_A": [[-2.14, -3.68, 7.16], [-4.28, -2.25, 8.27], [-2.14, -0.63, 9.02], [-2.14, -3.38, 10.04], [-4.28, -1.73, 10.99], [-2.14, -0.11, 11.89], [-2.14, -2.84, 12.81], [-4.28, -1.19, 13.74], [-4.29, -3.94, 14.64], [-2.1, -2.26, 15.56], [-4.38, -0.64, 16.45], [-4.04, -3.21, 17.24], [-1.82, -2.01, 18.7], [-5.38, -4.15, 19.25], [-8.57, -8.04, 7.16], [-2.14, -6.61, 8.27], [-8.57, -4.98, 9.02], [-8.57, -7.74, 10.04], [-2.14, -6.08, 10.99], [-8.57, -4.46, 11.89], [0.0, -7.2, 12.81], [-2.14, -5.55, 13.74], [-2.13, -8.26, 14.65], [-8.54, -6.63, 15.7], [-2.15, -5.16, 16.51], [-2.24, -7.87, 17.38], [-8.21, -5.76, 18.88], [-4.26, -0.88, 19.13], [-6.42, -3.68, 7.16], [-8.57, -2.25, 8.27], [-6.43, -0.63, 9.02], [-6.42, -3.38, 10.04], [-8.57, -1.73, 10.99], [-6.43, -0.11, 11.89], [-6.43, -2.84, 12.81], [-0.0, -1.19, 13.74], [-8.56, -3.95, 14.65], [-6.45, -2.34, 15.64], [-0.03, -0.7, 16.52], [-0.04, -3.52, 17.35], [-6.74, -1.84, 18.53], [-2.41, -4.72, 19.15], [-4.28, -8.04, 7.16], [-6.43, -6.61, 8.27], [-4.28, -4.98, 9.02], [-4.28, -7.74, 10.04], [-6.43, -6.08, 10.99], [-4.28, -4.46, 11.89], [-4.28, -7.2, 12.81], [-6.43, -5.55, 13.74], [-6.47, -8.26, 14.7], [-4.34, -6.65, 15.63], [-6.33, -5.03, 16.67], [-6.57, -7.76, 17.55], [-4.32, -6.69, 18.64], [-0.3, -8.44, 19.13], [-4.14, -1.28, 31.24], [-1.57, -2.15, 31.24], [-3.28, -3.02, 29.32], [-2.43, -0.4, 29.25], [-4.14, -1.28, 27.24], [-1.57, -2.15, 27.24], [-3.28, -3.01, 25.23], [-2.43, -0.4, 25.21], [-4.13, -1.26, 23.16], [-1.58, -2.16, 23.16], [-3.33, -2.99, 21.1], [-2.39, -0.41, 21.09], [-5.85, -6.5, 31.24], [-3.28, -7.37, 31.24], [-5.0, -8.24, 29.32], [-4.14, -5.63, 29.25], [-5.85, -6.5, 27.24], [-3.28, -7.37, 27.24], [-4.99, -8.24, 25.22], [-4.14, -5.63, 25.22], [-5.85, -6.5, 23.21], [-3.27, -7.37, 23.15], [-5.04, -8.2, 21.18], [-4.14, -5.61, 21.19], [-0.71, -8.24, 31.24], [-6.71, -0.41, 31.24], [-8.42, -1.28, 29.32], [-7.57, -7.37, 29.25], [-0.71, -8.24, 27.24], [-6.71, -0.4, 27.24], [-8.43, -1.28, 25.22], [-7.57, -7.38, 25.22], [-0.72, -8.26, 23.17], [-6.71, -0.41, 23.18], [-8.41, -1.33, 21.17], [-7.57, -7.35, 21.18], [-2.42, -4.76, 31.24], [-8.42, -5.63, 31.24], [-1.57, -6.5, 29.32], [-0.71, -3.89, 29.25], [-2.43, -4.76, 27.24], [-8.42, -5.63, 27.24], [-1.57, -6.51, 25.23], [-0.71, -3.89, 25.22], [-2.42, -4.75, 23.19], [-8.45, -5.64, 23.21], [-1.59, -6.56, 21.07], [-0.73, -3.91, 21.1], [-7.57, -3.02, 31.24], [-5.0, -3.89, 31.24], [-6.71, -4.76, 29.32], [-5.85, -2.15, 29.25], [-7.57, -3.02, 27.24], [-5.0, -3.89, 27.24], [-6.71, -4.76, 25.23], [-5.86, -2.14, 25.22], [-7.58, -3.02, 23.18], [-4.99, -3.87, 23.21], [-6.75, -4.77, 21.29], [-5.85, -2.13, 21.14]], "relaxed_positions_A": [[-2.14, -3.68, 7.16], [-4.28, -2.25, 8.27], [-2.14, -0.63, 9.02], [-2.14, -3.38, 10.04], [-4.28, -1.73, 10.99], [-2.14, -0.11, 11.89], [-2.14, -2.84, 12.81], [-4.28, -1.19, 13.74], [-4.3, -3.94, 14.66], [-2.1, -2.25, 15.53], [-4.39, -0.62, 16.46], [-4.0, -3.17, 17.24], [-1.79, -1.96, 18.76], [-5.34, -4.11, 19.25], [-8.57, -8.04, 7.16], [-2.14, -6.61, 8.27], [-8.57, -4.98, 9.02], [-8.57, -7.74, 10.04], [-2.14, -6.08, 10.99], [-8.57, -4.46, 11.89], [0.0, -7.2, 12.81], [-2.14, -5.55, 13.74], [-2.14, -8.24, 14.67], [-8.55, -6.64, 15.71], [-2.15, -5.16, 16.53], [-2.25, -7.88, 17.39], [-8.23, -5.71, 18.93], [-4.25, -0.83, 19.14], [-6.42, -3.68, 7.16], [-8.57, -2.25, 8.27], [-6.43, -0.63, 9.02], [-6.42, -3.38, 10.04], [-8.57, -1.73, 10.99], [-6.43, -0.11, 11.89], [-6.43, -2.84, 12.81], [0.0, -1.19, 13.74], [-8.56, -3.96, 14.68], [-6.45, -2.33, 15.65], [-0.04, -0.71, 16.54], [-0.06, -3.5, 17.38], [-6.73, -1.82, 18.55], [-2.39, -4.67, 19.16], [-4.28, -8.04, 7.16], [-6.43, -6.61, 8.27], [-4.28, -4.98, 9.02], [-4.28, -7.74, 10.04], [-6.43, -6.08, 10.99], [-4.28, -4.46, 11.89], [-4.28, -7.2, 12.81], [-6.43, -5.55, 13.74], [-6.47, -8.26, 14.72], [-4.35, -6.63, 15.65], [-6.34, -5.01, 16.71], [-6.59, -7.73, 17.55], [-4.32, -6.65, 18.65], [-0.26, -8.41, 19.12], [-4.14, -1.25, 31.29], [-1.57, -2.12, 31.29], [-3.28, -2.99, 29.36], [-2.43, -0.38, 29.3], [-4.14, -1.25, 27.29], [-1.57, -2.12, 27.29], [-3.28, -2.99, 25.25], [-2.43, -0.38, 25.25], [-4.13, -1.24, 23.2], [-1.57, -2.13, 23.2], [-3.31, -2.98, 21.16], [-2.39, -0.39, 21.11], [-5.85, -6.48, 31.29], [-3.28, -7.35, 31.29], [-5.0, -8.22, 29.36], [-4.14, -5.61, 29.3], [-5.85, -6.48, 27.29], [-3.28, -7.35, 27.29], [-4.99, -8.22, 25.25], [-4.14, -5.61, 25.26], [-5.85, -6.47, 23.23], [-3.27, -7.35, 23.18], [-5.04, -8.17, 21.2], [-4.12, -5.58, 21.19], [-0.71, -8.22, 31.29], [-6.71, -0.38, 31.29], [-8.42, -1.25, 29.36], [-7.57, -7.35, 29.3], [-0.71, -8.22, 27.29], [-6.71, -0.38, 27.29], [-8.43, -1.26, 25.25], [-7.57, -7.36, 25.26], [-0.72, -8.24, 23.22], [-6.71, -0.38, 23.21], [-8.4, -1.29, 21.2], [-7.57, -7.32, 21.2], [-2.42, -4.74, 31.29], [-8.42, -5.61, 31.29], [-1.57, -6.48, 29.36], [-0.71, -3.86, 29.3], [-2.42, -4.74, 27.29], [-8.42, -5.61, 27.29], [-1.57, -6.48, 25.26], [-0.71, -3.86, 25.26], [-2.42, -4.74, 23.23], [-8.44, -5.61, 23.24], [-1.58, -6.53, 21.12], [-0.72, -3.89, 21.14], [-7.57, -2.99, 31.29], [-5.0, -3.87, 31.29], [-6.71, -4.74, 29.36], [-5.85, -2.12, 29.3], [-7.57, -2.99, 27.29], [-5.0, -3.87, 27.29], [-6.71, -4.74, 25.26], [-5.85, -2.12, 25.25], [-7.57, -2.99, 23.21], [-4.99, -3.85, 23.24], [-6.74, -4.73, 21.3], [-5.84, -2.1, 21.16]], "largest_force_eV_per_A": 0.018}, "run_times": ["structure search with the learned potential PET-MAD and D3 (116 atoms): 292 s on 16 vCPUs (AMD EPYC).", "r²SCAN+rVV10 relaxation of a slab in our DFT code, 7 runs (56 to 116 atoms): 28 to 320 s each on 16 vCPUs (AMD EPYC).", "r²SCAN+rVV10 single point of a slab in our DFT code, 7 runs (56 to 116 atoms): 22 to 379 s each on 16 vCPUs (AMD EPYC)."]}